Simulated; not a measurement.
{"material": "amorphous Hf₅₉Al₃₀Ti₁₁ oxide", "nominal_atomic_percent": {"Al": 10.53, "Hf": 20.7, "O": 64.91, "Ti": 3.86}, "how_its_cells_were_made": "The learned potential PET-MAD-S 1.6 cooled 6 melts of about 99 atoms (starting temperature 3900 to 4400 K) at 85 to 98 K/ps, with its pressure corrected to DFT's, to 45% of their starting temperature, and then to 300 K in a few ps. VASP, in r²SCAN+rVV10 without spin, then relaxed each glass's atoms and volume at 0 K. Springs kept the hot anions from pairing. So fast a quench leaves more disorder than a real glass has, and the composition may really crystallise or unmix.", "cell": "Number 2 of 6. One cell's values scatter about the glass's.", "atoms_in_the_cell": {"Al": 10, "Hf": 20, "O": 63, "Ti": 4}, "structure": {"method": "A learned potential's quench, last relaxed in r²SCAN+rVV10 by our DFT code.", "cubic_cell_side_angstrom": 10.514, "positions_angstrom": {"Al": [[4.28, 5.62, 6.85], [5.4, 9.83, 2.42], [7.75, 5.8, 7.96], [0.23, 8.1, 0.6], [3.1, 7.37, 4.77], [2.23, 2.15, 9.35], [0.18, 5.86, 7.38], [4.96, 2.22, 2.03], [4.92, 3.46, 8.67], [7.26, 7.71, 0.57]], "Hf": [[5.74, 7.56, 8.84], [8.33, 10.35, 9.63], [6.81, 6.94, 3.6], [1.52, 2.16, 2.2], [9.07, 8.32, 6.15], [8.5, 2.33, 2.02], [4.8, 0.24, 8.27], [2.91, 9.99, 0.72], [9.91, 3.9, 9.99], [2.76, 5.28, 9.63], [9.14, 1.03, 4.85], [1.28, 2.75, 5.99], [2.37, 8.12, 8.19], [7.6, 2.57, 7.67], [0.58, 10.49, 7.44], [6.41, 4.81, 0.53], [8.86, 9.52, 2.45], [3.68, 4.29, 3.67], [3.96, 6.82, 1.81], [9.17, 4.52, 5.12]], "O": [[3.4, 3.07, 1.89], [5.51, 2.72, 7.05], [5.34, 8.9, 7.34], [8.97, 8.53, 0.49], [6.78, 0.78, 8.58], [7.95, 7.59, 7.6], [10.41, 2.84, 1.22], [2.0, 3.09, 4.09], [4.15, 9.54, 9.72], [4.64, 0.41, 6.22], [3.94, 8.8, 2.08], [2.35, 0.37, 2.68], [7.53, 5.45, 4.44], [1.46, 3.7, 9.75], [6.49, 2.92, 1.5], [7.27, 6.25, 9.68], [10.44, 6.36, 0.84], [8.49, 0.58, 0.9], [9.8, 2.63, 6.03], [9.48, 5.3, 8.58], [3.57, 4.38, 7.9], [2.58, 10.05, 7.76], [7.95, 4.38, 6.83], [0.52, 8.45, 7.15], [10.23, 10.27, 9.19], [1.7, 8.59, 10.24], [8.85, 7.49, 3.16], [5.44, 7.05, 0.45], [6.86, 8.95, 9.82], [2.52, 6.08, 0.86], [6.65, 3.66, 9.15], [3.97, 1.95, 9.08], [1.45, 1.89, 7.8], [0.44, 9.13, 2.06], [0.9, 0.7, 5.42], [2.87, 6.18, 3.53], [5.21, 5.39, 2.54], [9.13, 10.36, 6.71], [5.48, 10.4, 4.07], [4.35, 4.72, 5.38], [8.58, 2.96, 3.88], [4.56, 4.43, 10.23], [9.74, 9.53, 4.37], [3.82, 6.92, 8.92], [10.21, 5.03, 3.43], [7.23, 8.5, 5.08], [7.43, 6.29, 1.71], [5.88, 6.01, 7.5], [1.97, 1.2, 0.28], [1.36, 6.34, 8.56], [10.41, 1.15, 3.1], [4.88, 7.74, 4.46], [7.31, 1.52, 5.81], [0.82, 4.59, 6.37], [9.09, 2.38, 9.05], [6.81, 8.78, 2.12], [9.72, 6.43, 5.99], [4.82, 0.6, 1.4], [8.51, 4.29, 0.91], [7.89, 0.6, 3.27], [2.11, 8.76, 4.52], [3.16, 7.0, 6.47], [5.02, 2.57, 3.82]], "Ti": [[1.1, 10.0, 3.78], [5.57, 1.79, 5.42], [5.56, 9.19, 5.44], [9.34, 5.9, 2.17]]}}, "density": {"method": "The volume that VASP's r²SCAN+rVV10 gave after the learned potential's quench.", "known_error": "It was 4% from the measured density (root mean square) in 45 oxide glasses and dense films.", "g_per_cm3": 7.2}, "thermal_conductivity": {"method": "Calculated by the harmonic theory of Allen and Feldman, in r²SCAN+rVV10 without spin, by our plane-wave PAW DFT code. That relaxed the cell's atoms again at its volume, to 0.003 eV/Å, and found its force constants by perturbation theory, at 500 eV and Γ. They were interpolated to 4×4×4 wavevectors, with the long-ranged forces of the Born charges. A mode's diffusivity sums its couplings to the others by the heat flux, and we gave that sum's delta function a Gaussian's standard deviation of 1.3 meV, which is four spacings of the lower half of the modes. The modes have Bose–Einstein statistics, and the structure is frozen at every temperature. Anharmonicity, the long free paths of sound waves, any electrons' heat and a film's interfaces are left out.", "known_error": "It usually reads low, and it failed its check on films. For about 55 bulk oxide glasses at room temperature, it gave a median 0.8 of the measured value, and 0.65 to 1.1 for eight in ten. About a quarter of those were measured as diffusivities, which we multiplied by our own heat capacities. For 19 oxide and nitride films the median was 0.8 too, but that range was 0.5 to 1.6, and it predicted the changes between one laboratory's films no better than assuming none. In–Zn and In–Ga–Zn oxides read 0.45 to 0.75, and no oxide of Hf or Zr could be checked. Other temperatures are nearly unchecked, and the cold values can be much lower still, as Si₃N₄'s was at 100 K.", "at_300_k_w_per_m_k": 0.814, "along_x_y_and_z_at_300_k_w_per_m_k": [0.747, 0.869, 0.826], "by_temperature_w_per_m_k": {"100 K": 0.368, "150 K": 0.523, "200 K": 0.648, "250 K": 0.743, "300 K": 0.814, "400 K": 0.907, "500 K": 0.96, "600 K": 0.993}}, "dielectric_response": {"method": "Perturbation theory in r²SCAN+rVV10 by our DFT code, on a shifted 2×2×2 mesh, with the ions' part from the harmonic modes at Γ. One soft mode can dominate that part in a cell.", "known_error": "These weren't themselves checked against measurements. In 356 oxide cells both constants were a median 2% above those of a method in VASP, whose static constant erred by about 25% against measured oxides. That one was 1.6 to 1.8 times too high for five of nine films with much La or Zr, and only 0.4 to 0.6 of the four highest measured constants, those of Nb₂O₅, SrTa₂O₆, LaLuO₃ and a bismuth borate.", "electronic_dielectric_constant": 4.0, "static_dielectric_constant": 19.1, "mean_born_charges_e": {"Al": 3.07, "Hf": 4.89, "O": -2.31, "Ti": 4.22}}, "run_times": ["r²SCAN+rVV10 relaxation, perturbation theory with a field and Allen–Feldman sums in our DFT code (97 atoms): 667 s on 16 vCPUs (AMD EPYC)."]}